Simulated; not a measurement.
{"formula": "MgGaAl3", "space_group": "P2_1/m", "property": "optical response and colour of a metal", "method": {"name": "r²SCAN", "program": "dft", "known_error": "In our tests on 21 metals, its reflectance near 633 nm missed the measured one by 4 percentage points in the median, but by 19 to 28 in copper, TiN and AuAl₂, and in an earlier test by 38 in VN."}, "notes": ["The spectrum is that of independent particles, without local fields or spin–orbit coupling. The free electrons' damping isn't calculated, but taken as 0.1 eV. The transitions between bands are smeared by 0.1 eV, and their lifetimes, which would smooth peaks and dips, are left out.", "A reflectance is a flat surface's at normal incidence, and the colour is that of its mirror reflection in daylight. They and ε are means over polarisations. The film is free-standing and has that mean ε, and the sunlight is AM1.5G. The sphere is far smaller than the wavelength, and a value for a range is a mean over photon energy.", "The lowest plasmon is taken as the first energy at which ε₁ rises through zero with an ε₂ under 2, or under 5 if that zero is sharp. The strongest peak of energy loss can lie far higher. Over 8 eV ε₁ often grazes zero, so the plasmon can be many eV wide, and another zero could have counted. Its energy hasn't been tested against measurement."], "structure": {"cell": {"a": 5.46, "b": 5.466, "c": 6.149, "beta": 98.96}, "sites": [["Mg", "2e", 0.1417, 0.25, 0.1849], ["Ga", "2e", 0.9184, 0.25, 0.7115], ["Al", "2e", 0.5974, 0.25, 0.9801], ["Al", "4f", 0.3152, 0.0008, 0.6346]], "relaxed_in": "r²SCAN", "starting_structure": "a calculated one from the Alexandria database"}, "values": {"unscreened_plasma_energy_of_free_electrons_eV": 7.04, "least_unscreened_plasma_energy_over_polarisations_eV": 5.96, "polarisation_of_plasmon_and_onset": "in the direction in which the crystal conducts best", "lowest_plasmon_eV": 14.33, "interband_onset_eV": null, "reflectance_percent": {"450 nm": 84, "550 nm": 83, "633 nm": 82, "650 nm": 81}, "permittivity_at_633_nm": {"ε1": -37, "ε2": 37}, "interband_ε2": {"0.5 eV": 168, "0.75 eV": 120, "1 eV": 88, "1.25 eV": 62, "1.5 eV": 52, "2 eV": 35, "3 eV": 9.9, "5 eV": 2.0}, "plasmonic_quality_−ε1/ε2_at_633_nm": 1.0, "colour_CIELAB": {"L*": 93, "a*": 0, "b*": -1, "C*": 1}, "sunlight_absorbed_by_an_opaque_piece_percent": 17, "daylight_through_a_10_nm_film_percent": 9, "width_of_hyperbolic_range_eV": 0.0, "absorption_of_a_small_sphere_in_water_um2_per_um3": {"400 to 700 nm": 4.7, "700 to 1350 nm": 1.6}, "mean_interband_ε2_from_800_to_2500_nm": 92}, "ground_state": {"method": "r²SCAN", "program": "dft", "energy_above_hull_meV_per_atom": 112, "magnetic_order": "none"}, "notes_on_the_results": {"notes": ["The free electrons' plasma energy is 7.04 eV (7.9 nearly perpendicular to the bc plane, 7.2 along b and 6.0 at 8° from c). The plasmon is given for light polarised in the direction in which the crystal conducts best. With the transitions between bands, the lowest plasmon lies at 14.33 eV, where that polarisation's ε₁ rises through zero and ε₂, with the free electrons' part, is 0.06.", "For light polarised in the direction in which the crystal conducts best, the ε₂ of the transitions between bands is already over 1 at 0.3 eV, the lowest energy that is looked at, so no onset is given. A clear window, in which it stays under 1 just above the plasmon, is looked for only where the plasmon lies under 5 eV.", "At 633 nm, depending on the polarisation, the reflectance runs from 79 to 86%, a contrast of 7 points.", "The absorption of a small sphere of it in water has no strong, clear peak between 0.5 and 5 eV, but rises to 48 μm² per μm³ by 5 eV. The sphere's plasmon needs ε₁ near −3.5 and a small ε₂.", "The remaining notes are on the crystal's structure and ground state.", "The crystal's relaxation began in space group P2_1/c with 20 atoms in the primitive cell, and ended within 0.03 Å of the higher symmetry of space group P2_1/m."]}, "run_times": {"this_property": ["r²SCAN single point with independent-particle optics (10 atoms, 336 k-points, 88 bands, k·p interpolation between the k-points): 28 s on 16 vCPUs (AMD EPYC)."]}}